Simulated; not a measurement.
{"formula": "CsK4AuBi2", "space_group": "P6_3/mmc", "property": "band gap under pressure", "method": {"name": "r²SCAN+rVV10, from cells of slightly less and more volume with the shape and atoms relaxed, at 0 K", "program": "dft", "known_error": "In our tests of r²SCAN on nine mostly stiff crystals without moments, the gap's dE/d ln V was on average 1.0 eV from the measured one and its dE/dP 7 meV per GPa, though a soft crystal's error per GPa can be many times that."}, "notes": ["The remaining notes are on the crystal's structure and ground state.", "The ground state's two gaps alone don't show whether spin–orbit coupling has inverted the bands.", "Without spin–orbit coupling, the gap in r²SCAN+rVV10 of a compound of Pb, Bi or Po can be far wider than the real one, as it is in PbTe and Bi₂Te₃.", "With spin–orbit coupling a gap in r²SCAN+rVV10 is usually too narrow, unless the bands are inverted, so it needn't be nearer the real one than the gap without."], "caution": "Some of these results are doubtful; see the notes after them.", "structure": {"cell": {"a": 6.1, "c": 20.822}, "sites": [["Cs", "2c", "1/3", "2/3", 0.25], ["K", "4e", 0, 0, 0.1471], ["K", "4f", "1/3", "2/3", 0.0502], ["Au", "2d", "1/3", "2/3", 0.75], ["Bi", "4f", "1/3", "2/3", 0.6182]], "relaxed_in": "r²SCAN+rVV10", "starting_structure": "a calculated one, made by putting other elements into a structure from the Materials Project or the Crystallography Open Database and relaxing it with the learned potential PET-OMat"}, "values": {"gap_slope_with_pressure_meV_per_GPa": 141, "gap_slope_with_log_volume_eV": -2.1, "least_direct_gap_slope_with_log_volume_eV": -2.26, "hydrostatic_bulk_modulus_GPa": 14.9}, "ground_state": {"method": "r²SCAN+rVV10", "program": "dft", "energy_above_hull_meV_per_atom": 23, "band_gap_eV": 0.56, "band_gap_with_spin_orbit_eV": 0.15, "magnetic_order": "none"}, "notes_on_the_results": {"notes": ["With 2% less and more volume (steps of 0.02 in ln V), and the shape and atoms relaxed, the pressure changes by +0.31 and −0.29 GPa, which is a bulk modulus of 14.9 GPa. Each 1% of volume changes a by 0.35% and c by 0.30%.", "The r²SCAN+rVV10 gap changes by +42 meV when squeezed and by −42 meV when stretched, so dE/d ln V is −2.10 eV and dE/dP is 140.7 meV per GPa.", "The least direct gap changes by +45 meV when squeezed and by −45 meV when stretched, so its dE/d ln V is −2.26 eV and its dE/dP is 151.6 meV per GPa.", "Its elastic constants didn't settle whether the structure is mechanically stable, and these results are for it with its symmetry kept.", "Spin–orbit coupling more than halves the gap in r²SCAN+rVV10, so these values, which leave it out, may be far off."]}, "run_times": {"this_property": ["r²SCAN+rVV10 relaxation in a fixed cell, 5 runs (16 atoms, 72 k-points): from 15 s (1 step) to 29 s (4 steps) on 16 vCPUs (Intel Xeon), summing to 1.9 min.", "r²SCAN+rVV10 single point with band energies, 3 runs (16 atoms, 50 k-points, bands at 20 k-points): 13 to 17 s each on 16 vCPUs (Intel Xeon), summing to 44 s.", "Together these used 42 vCPU-minutes."]}}